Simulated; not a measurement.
{"formula": "KCuPu2Te4", "space_group": "Cmcm", "property": "refractive index and optical absorption", "method": {"name": "r²SCAN+rVV10 by independent particles, moved to HSE06's gap, without excitons, local fields, phonons or spin–orbit coupling", "program": "dft", "known_error": "We have no test on magnets, and in our tests on 54 other crystals with direct gaps over 1.2 eV, it missed the refractive index measured below the gap by 3% on average."}, "notes": ["Spin–orbit coupling, which is left out, splits a partly filled f shell, and may change the gap and this spectrum markedly.", "The onsets share the error of HSE06's gap. We have no test on such magnets, and in our tests on four magnetic dioxides of actinides HSE06 missed the measured gap by 0.3 eV on average.", "Coordinates of k are in the reciprocal axes of the conventional cell.", "The remaining notes are on the crystal's structure and ground state.", "A partly filled 5f shell has several states in r²SCAN, and a calculation can end in one that is up to 0.1 eV per atom above the lowest, with another gap and another ranking of the magnetic orders.", "r²SCAN+rVV10 can choose the wrong magnetic order, or give one to a crystal that really has none."], "caution": "Some of these results are doubtful; see the notes after them.", "structure": {"cell": {"a": 4.406, "b": 15.311, "c": 15.277}, "sites": [["K", "4c", 0, 0.1116, 0.25], ["Cu", "4c", 0, 0.8433, 0.25], ["Pu", "8f", 0, 0.3658, 0.0625], ["Te", "4a", 0, 0, 0], ["Te", "4c", 0, 0.4384, 0.25], ["Te", "8f", 0, 0.2659, 0.6174]], "relaxed_in": "r²SCAN+rVV10", "starting_structure": "a calculated one from the Alexandria database"}, "values": {"refractive_index_at_long_wavelengths": 2.89, "electronic_permittivity": 8.37, "refractive_index_at_589_nm": 2.96, "refractive_index_at_589_nm_by_polarisation": {"along a": 2.89, "along b": 3.05, "along c": 2.98}, "birefringence_at_long_wavelengths": 0.206, "birefringence_at_589_nm": 0.16, "abbe_number": null, "onset_of_direct_absorption_at_1_per_μm_eV": 1.46, "onset_above_band_gap_eV": 0.31, "onset_of_direct_absorption_at_10_per_μm_eV": 1.68, "direct_absorption_at_589_nm_per_μm": 14, "efficiency_of_an_ideal_solar_cell_0.5_μm_thick_by_direct_absorption_percent": 24.1}, "ground_state": {"method": "r²SCAN+rVV10", "program": "dft", "energy_above_hull_meV_per_atom": 9, "magnetic_order": "antiferromagnetic", "kind_of_order_is_decided_in_this_method": false}, "notes_on_the_results": {"notes": ["Every transition is moved up by 0.76 eV, which makes the least direct gap 1.43 eV, as in HSE06. The band gap in HSE06 is 1.15 eV, and without phonons nothing is absorbed between the two.", "The transition across r²SCAN+rVV10's least direct gap, at a point near k = (0.1, 0, 0), is forbidden or nearly so: its Kane energy 2|p|²/m is under 0.01 eV. The first transition at that point whose mean Kane energy is 1 eV or more lies 2.05 eV higher.", "Some polarisation reaches 1 per μm at 1.45 eV, and at 1.53 eV all of them do, a spread of 0.08 eV. By axis, it is first reached at 1.53 eV along a, 1.45 eV along b and 1.45 eV along c.", "Up to 8 eV, the mean ε₂, smoothed by 0.1 eV, has peaks of 5.0 at 1.8 eV, 8.5 at 3.8 eV and 7.7 at 6.9 eV.", "Light of 589 nm lies above the direct gap, so the index there is the real part of a complex one, which we haven't tested and which can change fast with the wavelength. The mean index doesn't rise from 656 nm to 486, where it is 3.11 and 2.84, so it has no Abbe number.", "Sunlight (AM1.5G) offers 42.4 mA/cm² above the band gap of 1.15 eV, of which a film 500 nm thick on a mirror, with no reflection at its front, absorbs 30.8 by direct transitions. With only the radiative loss of a perfect absorber with that gap, a film's efficiency would be 24.1%. That is as uncertain as the absorption near the edge.", "The shift exceeds the gap that it corrects, so the strength of the absorption near the edge is uncertain. Where that absorption is strong, the index is uncertain too, even at long wavelengths. In a magnet one shift for all transitions is crude, and those within an ion's own shell, which colour many such crystals, are missing. With Pu, spin–orbit coupling could lower the edge by anything from almost nothing to about 1.2 eV, and no value from this spectrum is corrected for that. If p, d or f levels of Pu and Te form a band edge, spin–orbit coupling mixes them, which can brighten a weak or forbidden transition, though not one that parity forbids, and can shrink the spread between polarisations. r²SCAN+rVV10 misplaces the f levels of Pu, so the transitions from or to them are unreliable.", "The remaining notes are on the crystal's structure and ground state.", "The ground state's moments on plutonium are the spins alone, without the orbital moments that spin–orbit coupling brings. The real moments on plutonium, and their order, may be quite different, or they may vanish.", "The magnetic order is undecided, since the lowest states are too close to rank with confidence.", "In r²SCAN+rVV10, a gap as narrow as this crystal's is often half the real one, or less."]}, "run_times": {"this_property": ["HSE06 single point with band energies, 2 runs (16 atoms, 12 k-points, bands at 8 k-points, spin-polarised): 17 to 18 min each on 16 vCPUs (Intel Xeon).", "PBEsol+U single point, 2 runs (16 atoms, 12 k-points, spin-polarised): 21 to 64 s each on 4 vCPUs (AMD EPYC).", "PBEsol+U search for the lowest filling of the orbitals (16 atoms, 12 k-points, spin-polarised, light settings): 3.8 min on 4 vCPUs (AMD EPYC).", "r²SCAN+rVV10 single point with independent-particle optics, 2 runs (16 atoms, 80 k-points, spin-polarised): 5.5 min (1 k-point for the optics, 75 empty bands) and 45 min (137 empty bands, k·p interpolation between the k-points) on 16 vCPUs (Intel Xeon).", "Together these used 23 vCPU-hours."]}}